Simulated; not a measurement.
{"formula": "Ca5Ru2N6", "space_group": "C2/c", "property": "magnetic ground state among collinear orders", "method": {"name": "r²SCAN", "program": "dft", "known_error": "On metals with no moment on V to Ni or in an f shell in our tests, it told rightly whether a magnet has a net moment or is an antiferromagnet in 4 of 7, gave moments to 7 of 18 that have no magnetic order, and made weak magnets' moments several times too large. Its competing phases and elements may have used any of our builds. Put on one zero, their energies agreed within 0.13 meV per atom in nine of ten, but about one magnetic run in fifty ended in another state."}, "structure": {"cell": {"a": 10.028, "b": 6.424, "c": 12.554, "beta": 102.8}, "sites": [["Ca", "4e", 0, 0.1242, 0.25], ["Ca", "8f", 0.0625, 0.2405, 0.0006], ["Ca", "8f", 0.1589, 0.3908, 0.7186], ["Ru", "8f", 0.2306, 0.4081, 0.4423], ["N", "8f", 0.0473, 0.4603, 0.3743], ["N", "8f", 0.1424, 0.0358, 0.6453], ["N", "8f", 0.2061, 0.0299, 0.4133]], "relaxed_in": "r²SCAN", "starting_structure": "a calculated one from the Materials Project"}, "values": {"magnetic_order": "none", "kind_of_order_is_decided_in_this_method": true, "net_moment_μB_per_formula_unit": 0.0}, "ground_state": {"method": "r²SCAN", "program": "dft", "energy_above_hull_meV_per_atom": 70}, "notes_on_the_results": {"notes": ["No lower state came from starting with parallel or opposed spins. The first, coarse run had moments, which died in the relaxation."]}}